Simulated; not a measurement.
{"property": "core-level binding energies and their shifts (XPS)", "surface": "bare cubic TaN(100), distorted", "species": "SiH2Cl2 (dichlorosilane), adsorbed whole. 2 of its Cl are each bonded to 1 Ta of the surface; its Si is bonded to 1 N of the surface.", "series": ["Core levels after adsorption of the chlorosilanes on bare cubic TaN(100), distorted, changing the number of Cl", "Core levels after adsorption of the disubstituted silanes, SiH2X2, on bare cubic TaN(100), distorted, changing the group X", "Core levels after adsorption of SiH2Cl2 on the bare (100) faces of cubic nitrides and carbides, changing the compound"], "slab": "The slab was cut from the bulk crystal, with 3 atomic layers. The lowest is held at the bulk's places. The best arrangements from annealing with the learned potential PET-MAD-S were at most 0.01 eV lower in DFT. Here its cell has 48 Ta, 48 N, Si, 2 H and 2 Cl in all, on 1.54 nm², which makes 0.65 of the added species per nm². Real cubic TaN has vacancies. This perfect, thin slab distorts, which lifts one top N in four and lowers the energy by about 0.17 eV for each top Ta. That pattern is this cell's, not a measured one, and an adsorbate can change it. The clean face is metastable, as a rearranged form of a slab of 64 atoms lies about 0.9 eV lower in r²SCAN+rVV10.", "definition": "A binding energy is the energy that takes one electron out of that atom's core shell, with the other electrons relaxed and the nuclei held, as in the main line of an X-ray photoelectron spectrum (XPS). It counts from the Fermi level. For a shift from a gas, the clean face's work function is added. A shift is this line less the other, so that a positive one is a higher binding energy. Its initial-state part is the change in the depth of the shell's Kohn–Sham level without a hole, and its final-state part is the rest, which is negative where the hole is better screened. Satellites, multiplets and vibrations are left out.", "method": "Plane-wave PAW DFT in VASP 6.6.1, in r²SCAN, RPBE and PBEsol, all on that one structure, with a cutoff of 450 eV, real-space projectors, Gaussian smearing of 0.15 eV, a Γ-centred 3×3 mesh, and the Coulomb kernel cut off across the vacuum. The PAW files are Ta_pv, N_GW, Si_GW, H and Cl_GW. Each energy is the difference of two self-consistent total energies, with and without the hole (ΔSCF). The hole is spherical and has no spin, and the rest of the core is frozen. The runs have no spin. The electron goes to the Fermi level. Our own classical correction, for a charge and its mirror image with the calculated dipole, takes out the repulsion of the hole's periodic images. Charges are Bader's, from critic2, and count the hole's own. They're only a rough guide to a shift, since a hole makes its atom's basin swell, and the border between two atoms of one element moves easily. So a species' gain of Bader electrons overstates what the hole draws from the slab, most of all where its atom is bonded to the surface. A bond here is a distance within about 0.4 Å of the sum of two covalent radii.", "scale": "The calculation gives only differences, so each functional is made to match one measured line of each element, which no shift depends on: Si 2p3/2 at 107.1 eV in SiH4 gas (our estimate from the 107.3 eV that Ozaki et al., 2016 give for Si 2p, which we take for the doublet's centre); Cl 2p3/2 at 207.39 eV in HCl gas (as given by Beach, 1985); Ta 4f7/2 at 21.6 eV from the Fermi level in tantalum (as given by the X-Ray Data Booklet); N 1s at 405.52 eV in NH3 gas (as given by Jana and Herbert, 2023).", "known_errors": "Our lab check was on faces of metals, clean and with atoms or small molecules. r²SCAN missed 19 measured shifts of the substrate's own top atoms by 0.07 eV on average, or 20% of their mean size (RPBE by 0.06 eV and PBEsol by 0.06 eV), and by 0.1 at most, and had the right sign in 15 of the 15 of 0.2 eV or more. It missed 34 binding energies by 0.20 eV on average, or 0.05% (RPBE by 0.26 eV and PBEsol by 0.27 eV), and by 0.7 at most. In a change of those from one species or surface to another it missed by 0.29 eV, or 23% of the changes' mean size. That met our own marks. It had no case like this one, with such a species on this sort of substrate, so these values' errors may be larger. The scale of Ta is set in a metallic crystal, and carries over to other materials less well. On such scales r²SCAN's binding energies of gases were off from measurements by -0.1 to +0.1 eV for Sn, -1.2 to -0.3 eV for Ti, -1.1 to -0.3 eV for Cr, +0.3 to +0.4 eV for Fe and +0.2 to +0.9 eV for Co (at most 0.3%), and no other element was tested. A distance between such a line and another element's has that error too, and shifts between like compounds should be surer. On the molecules by which we chose the PAW files, r²SCAN's shifts differed on average from those of all-electron PySCF, whose whole core relaxes, by 0.18 eV for Si (7%; 6 molecules; 0.11 eV in the final-state part alone), 0.09 eV for Cl (3%; 7 molecules; 0.03 eV in the final-state part alone), 0.19 eV for Ta (6%; 3 molecules; 0.07 eV in the final-state part alone) and 0.04 eV for N (1%; 8 molecules; 0.02 eV in the final-state part alone). In tests on Al, Cu or Ru, a line moved by 0.02 eV on average and 0.07 at most with the holes twice as far apart, at the same coverage (6 holes, in PBEsol); by 0.01 eV on average and 0.02 at most with a finer k-mesh (6 holes, in PBEsol); by 0.04 eV on average and 0.14 at most with a cutoff of 600 eV and exact projectors (6 holes, in r²SCAN). At the top of a tall species the holes' distance moved one by 0.11 eV. No thicker slab of a metal was tested. No shift of a surface species from a free molecule was checked against measurements, and such a one also has the error of the face's vacuum level. The lines are for this coverage, and include the field of the species in the other cells. In three PBEsol tests outside metals, a quarter of the coverage moved a line by 0.14 to 0.37 eV, or 14 to 27% of the species' change to the vacuum level. A line also depends on its structure: bonds 0.02 Å shorter moved one molecule's Hf 4f by 0.22 eV.", "substrate": {"about": "Its own lines are of a hole in a supercell of 128 atoms of the bulk crystal, at the slab's calculated lattice. The scales' crystals have lattices of their own, so even a pure metal's line can differ a little from the one that sets its scale.", "doubt": "Ta's levels in the clean slab's middle lie 0.8 eV higher than the bulk's, from the Fermi level in r²SCAN. So the slab is probably too thin, or too distorted, and its lines and shifts may be off by as much.", "binding_energy_eV": {"Ta 4f7/2": {"r²SCAN": 24.02, "RPBE": 23.92, "PBEsol": 23.89}, "N 1s": {"r²SCAN": 398.42, "RPBE": 398.45, "PBEsol": 398.64}}, "clean_face's_work_function_eV": {"r²SCAN": 3.28, "RPBE": 3.18, "PBEsol": 3.49}, "work_function_with_the_species_in_r²SCAN_eV": 3.51}, "lines": [{"line": "Si 2p3/2", "atom": "Si1", "which_is": "Si in SiH2Cl2, bonded to 2 H and 2 Cl, and to N of the surface", "atoms_like_it_with_itself": 1, "bond_lengths_ang": {"H": [1.47, 1.47], "Cl": [2.36, 2.37], "surface N": [1.75]}, "height_over_the_clean_face's_outermost_heavy_atom_ang": 2.1, "binding_energy_eV": {"r²SCAN": 102.18, "RPBE": 102.05, "PBEsol": 101.96}, "shifts": [{"from": "free SiH2Cl2's Si bonded to 2 H and 2 Cl", "eV": {"r²SCAN": -3.39, "RPBE": -3.46, "PBEsol": -3.29}, "initial-state_part_in_r²SCAN_eV": -0.77, "final-state_part_in_r²SCAN_eV": -2.62}], "in_r²SCAN": {"bader_charge_without_and_with_the_hole_e": [2.71, 1.94], "species'_gain_of_bader_electrons_with_the_hole": 0.79, "correction_for_the_hole's_images_already_included_eV": -0.01}}, {"line": "Cl 2p3/2", "atom": "Cl2", "which_is": "Cl in SiH2Cl2, bonded to Si, and to Ta of the surface", "atoms_like_it_with_itself": 2, "bond_lengths_ang": {"Si": [2.36], "surface Ta": [2.57]}, "height_over_the_clean_face's_outermost_heavy_atom_ang": 2.0, "binding_energy_eV": {"r²SCAN": 199.86, "RPBE": 199.82, "PBEsol": 199.76}, "shifts": [{"from": "free SiH2Cl2's Cl bonded to Si", "eV": {"r²SCAN": -3.31, "RPBE": -3.38, "PBEsol": -3.21}, "initial-state_part_in_r²SCAN_eV": -0.74, "final-state_part_in_r²SCAN_eV": -2.57}], "in_r²SCAN": {"bader_charge_without_and_with_the_hole_e": [-0.72, -0.05], "species'_gain_of_bader_electrons_with_the_hole": 0.37, "correction_for_the_hole's_images_already_included_eV": -0.03}}, {"line": "Ta 4f7/2", "atom": "Ta3", "which_is": "surface Ta bonded to 5 N, and to Cl of the species", "atoms_like_it_with_itself": 2, "bond_lengths_ang": {"N": [2.23, 2.24, 2.26, 2.27, 2.3], "species Cl": [2.56]}, "height_over_the_clean_face's_outermost_heavy_atom_ang": -0.6, "binding_energy_eV": {"r²SCAN": 23.91, "RPBE": 23.77, "PBEsol": 23.74}, "shifts": [{"from": "the substrate's own line", "eV": {"r²SCAN": -0.11, "RPBE": -0.14, "PBEsol": -0.15}, "initial-state_part_in_r²SCAN_eV": -0.21, "final-state_part_in_r²SCAN_eV": 0.1}], "in_r²SCAN": {"bader_charge_without_and_with_the_hole_e": [1.78, 1.26], "range_of_the_like_atoms'_initial-state_shifts_from_this_one_eV": [0.0, 0.08], "correction_for_the_hole's_images_already_included_eV": 0.0}}, {"line": "N 1s", "atom": "N4", "which_is": "surface N bonded to 4 Ta, and to Si of the species", "atoms_like_it_with_itself": 1, "bond_lengths_ang": {"Ta": [2.25, 2.25, 2.26, 2.29], "species Si": [1.75]}, "height_over_the_clean_face's_outermost_heavy_atom_ang": 0.3, "binding_energy_eV": {"r²SCAN": 398.31, "RPBE": 398.35, "PBEsol": 398.5}, "shifts": [{"from": "the substrate's own line", "eV": {"r²SCAN": -0.11, "RPBE": -0.1, "PBEsol": -0.14}, "initial-state_part_in_r²SCAN_eV": -0.48, "final-state_part_in_r²SCAN_eV": 0.37}], "in_r²SCAN": {"bader_charge_without_and_with_the_hole_e": [-1.9, -1.56], "correction_for_the_hole's_images_already_included_eV": 0.0}}], "agreement_of_the_functionals": {"shifts_whose_sign_they_agree_on": 4, "shifts_whose_sign_they_disagree_on": 0, "their_mean_span": "0.10 eV, or 6% of the shifts' mean size"}, "clean_face's_top_atoms'_binding_energies_in_r²SCAN_eV": ["N bonded to 5 Ta, 0.0 Å deep: 397.65", "Ta bonded to 5 N, 0.7 Å deep: 23.85", "N bonded to 5 Ta, 0.6 Å deep: 397.33"], "structure": {"about": "In Å, with z along the outward normal. The atoms with lines are numbered, and the rest of the species and the slab's nearest atoms follow.", "cell_ang": [[12.409, 0.0, 0.0], [0.0, 12.409, 0.0], [0.0, 0.0, 18.0]], "atoms": ["Si1 0.00 0.00 0.00", "Cl2 1.73 -1.61 -0.10", "Ta3 -1.45 1.47 -2.67", "N4 0.01 0.01 -1.75", "H 0.85 0.92 0.78", "H -0.89 -0.94 0.70", "Cl -1.72 1.62 -0.12", "N -1.61 1.36 -4.89", "N 0.06 3.11 -2.46", "Ta 1.45 -1.46 -2.65", "Ta 1.43 1.44 -2.74", "N -3.15 -0.03 -2.63", "Ta -1.42 -1.46 -2.76", "N -3.09 3.09 -2.68", "Ta -0.16 3.08 -4.78", "Ta 0.07 -0.01 -4.73", "Ta -2.88 3.10 -4.83", "Ta -3.32 -0.02 -4.82", "N 0.01 -3.13 -2.48", "N 3.12 0.00 -2.66", "Ta -1.43 4.72 -2.76", "N 3.11 -3.13 -2.67", "Ta -4.77 1.59 -2.77"]}, "run_times": ["the ground state of a slab in VASP, in PBEsol and then RPBE and then r²SCAN (101 atoms): 2,150 s on 16 vCPUs (AMD EPYC).", "a core hole of a slab in VASP, in PBEsol and then RPBE and then r²SCAN, 4 runs (101 atoms): 1,827 to 2,512 s each on 16 vCPUs (AMD EPYC, Intel Xeon)."]}